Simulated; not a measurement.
{"formula": "SmCd", "space_group": "Pm-3m", "property": "surface energy and work function", "of": {"face": "(1 1 1)", "terminations": ["Sm, with Cd at 1.09 Å beneath it as cut", "Cd, with Sm at 1.09 Å beneath it as cut"]}, "method": {"name": "r²SCAN on a slab", "program": "our DFT code", "known_error": "In our r²SCAN tests on four faces of Fe and Ni, work functions were 0.25 to 1.0 eV too low, and Fe's mean surface energy matched measurement; other magnets' are untested."}, "notes": ["The slab was started in the crystal's magnetic order, and no other was tried at the face.", "The surface stress is rough: in our test on one face of a metal, it went from 0.8 to 1.9 N/m with the mesh and the thickness.", "The cut breaks 24.1 Sm–Cd (3.28 Å) and 12.0 Sm–Sm (3.79 Å) bonds per nm², for the two new faces together.", "The slab's two sides differ, so its energy and stress are their means, and any pair of numbers is in the order of the terminations.", "The slab is bare and stoichiometric. A learned potential (PET-OMat) chose its cut and starting positions, from which r²SCAN relaxed it, with its middle held. A reconstruction may have been missed, and no other thickness was tried.", "The remaining notes are on the crystal's structure and ground state.", "Sm is calculated as trivalent, with its 4f electrons held in the core, so their moment and levels are left out. Its PAW file is pslibrary's, regenerated with an added f projector that was set by agreement with VASP."], "caution": "The crystal's structure or ground state is in some doubt; see the notes after the results.", "structure": {"cell": {"a": 3.792}, "sites": [["Sm", "1a", 0, 0, 0], ["Cd", "1b", 0.5, 0.5, 0.5]], "relaxed_in": "r²SCAN", "starting_structure": "a measured one from the Crystallography Open Database", "slab": {"atoms": 14, "thickness_A": 15.3, "surface_cell": {"a": 5.36, "b": 5.36, "gamma": 60.0}}}, "values": {"mean_surface_energy_J_per_m2": 1.09, "work_function_eV": [2.56, 3.66], "mean_tensile_surface_stress_averaged_over_directions_N_per_m": 0.7, "outer_atoms_move_out_from_slab_middle_A": [{"Sm": -0.16}, {"Cd": -0.3}]}, "ground_state": {"method": "r²SCAN", "program": "our DFT code", "energy_above_hull_meV_per_atom": 0, "magnetic_order_without_4f_moments": "ferromagnetic"}, "notes_on_the_results": {"notes": ["Another cut of this face gives 1.07 J/m².", "The remaining notes are on the crystal's structure and ground state.", "DFT often gives a metal weak moments, outside its 4f shells, that the real one lacks, so this one's may not be real. In the real crystal, ordered 4f spins can induce such weak moments, and set their order."]}, "run_times": {"this_property": ["The learned potential PET-OMat, first guess at the structure, which DFT may not use (2 atoms): 11 s on 4 vCPUs (AMD EPYC).", "The learned potential PET-OMat, screening and relaxations of candidate slabs, 3 runs (at most 96 atoms): from 23 s (1 face) to 35 s (8 faces) on 16 vCPUs (AMD EPYC), summing to 84 s.", "Our DFT code, r²SCAN relaxation in a fixed cell, 4 runs (spin-polarised, cell with vacuum): from 31 s (8 atoms, 100 k-points, 4 steps) to 3.2 min (28 atoms, 28 k-points, 5 steps) on 16 vCPUs (AMD EPYC), summing to 4.8 min.", "Our DFT code, r²SCAN single point, 3 runs (spin-polarised, cell with vacuum): from 63 s (14 atoms, 121 k-points) to 4.0 min (28 atoms, 66 k-points) on 16 vCPUs (AMD EPYC), summing to 6.2 min.", "Our DFT code, r²SCAN single point, 5 runs (spin-polarised): from 31 s (2 atoms, 4,050 k-points) to 3.0 min (4 atoms, 1,980 k-points) on 4 vCPUs (AMD EPYC), summing to 8.8 min.", "Together these used 3.9 vCPU-hours.", "These runs were for 4 cuts of its faces together."]}}